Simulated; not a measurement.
{"formula": "Ba2CaCu2ZnO6", "space_group": "P4/mmm", "property": "lattice thermal conductivity", "of": {"temperature_K": 600}, "method": {"name": "the phonons' Boltzmann equation with three-phonon, four-phonon and isotope scattering but none by spins, and wave-like tunnelling between branches, on forces from r²SCAN", "program": "The DFT code, phono3py 4.13 and FourPhonon 1.3, with our own scripts for the force constants", "known_error": "In our tests near 300 K, some in PBEsol, crystals that were too anharmonic for this method or had imaginary modes came out at 0.3 to 4 times the measured value."}, "notes": ["Ba and Ca are ordered here on sites with like surroundings, over which a real sample may mix them at random. The conductivity is the ordered model's. Scattering by disorder is left out, so the disordered alloy's may be several times lower, above all where it mixes unlike masses.", "The forces are those of the antiferromagnetic state that was calculated, at 0 K. Heat that the spins carry is left out, and so is their scattering of phonons. That scattering would lower the lattice's part, above all where the spins are disordered. In our test at 300 K, MnF₂, MnO and MnTe, and NiO and Fe₂O₃ with a U, came out at 0.7 to 1.4 times their measured conductivities, but Cr₂O₃ at 3.4 times.", "An element's sites are numbered in the order in which the structure lists them.", "Wavevectors q are in the reciprocal axes of the conventional cell.", "The remaining notes are on the crystal's structure and ground state.", "r²SCAN can choose the wrong magnetic order, or give one to a crystal that really has none."], "caution": "Some of these results are doubtful; see the notes after them.", "structure": {"cell": {"a": 3.861, "c": 12.456}, "sites": [["Ba", "2g", 0, 0, 0.2785], ["Ca", "1a", 0, 0, 0], ["Cu", "2h", 0.5, 0.5, 0.1201], ["Zn", "1d", 0.5, 0.5, 0.5], ["O", "2h", 0.5, 0.5, 0.3599], ["O", "4i", 0, 0.5, 0.1251]], "relaxed_in": "r²SCAN", "starting_structure": "a calculated one from the Alexandria database"}, "values": {"conductivity_W_per_m_K": null}, "ground_state": {"method": "r²SCAN", "program": "dft", "energy_above_hull_meV_per_atom": 59, "magnetic_order": "antiferromagnetic"}, "notes_on_the_results": {"notes": ["The conductivity isn't settled, since in displacements as large as thermal motion's at 600 K the cubic forces are 31.0% of the harmonic ones, and we trust force constants of the lattice at rest only up to 30%. The fitted force constants give no imaginary phonon.", "Its phonons' widths are on average 8.5% of their frequencies, where we trust this perturbation theory only up to 8%. The solution itself came to 1.83 W/(m K), as a mean over directions. That and the figures below may be far off, and count as no values. In our tests, crystals that were too anharmonic mostly came out at 0.4 to 0.9 times their measured conductivities, but CuI at 4 times. The force constants were fitted to the forces in 40 randomly displaced supercells, with Born charges found by perturbation theory with PBEsol+U, on the crystal as relaxed in that, with a U of 7 eV on Cu.", "By direction, the solution came to 2.19 W/(m K) in the plane of a and b, and 1.10 along c.", "The heat capacity is 2.56 MJ/(m³ K). In displacements as large as classical thermal motion's, the cubic forces are 31% of the harmonic ones. The strongest bonds set that figure, which says little of a loosely held atom. Over all the modes, most of which carry little heat, the phonons' widths are on average 8.5% of their frequencies. Four-phonon collisions make 18% of the scattering of those that carry the heat.", "Half of the heat is carried by phonons below 72 cm⁻¹, and nine tenths below 348, in a spectrum that reaches 806 and whose widest gap runs from 673 to 758. Half is carried by free paths of over 3.1 nm, in modes that hold 2.6% of the heat capacity. Half is carried by phonons that are faster than 2.5 km/s, and half by those that live longer than 1.7 ps. These medians follow whichever modes still carry the heat, so more scattering can raise them. Those figures are of the mean over directions. In the worst one, half of the heat is carried by modes that hold 0.07% of the heat capacity, and the carriers' velocities have a median component that way of 2.4 km/s, and their lifetimes a median of 10 ps. In the best, those are 2.4%, 2.1 km/s and 1.3 ps.", "By frequency, in steps of 100 cm⁻¹ from zero, the shares of the heat are 59, 17, 11, 4, 4 and 5%. By branch, counted from the lowest at each wavevector, the first 6 carry 20, 15, 13, 4, 4 and 2%, and the other 30 together 41%.", "These are the 8 modes with the largest shares of the heat on this mesh of 845 wavevectors, each with its number of equivalent wavevectors, its frequency, speed and lifetime, and their joint share: branch 1 at q = (1/13, 0, 1/5), ×8, 24 cm⁻¹, 3.0 km/s, 19 ps, 4.2%; branch 3 at q = (1/13, 0, 1/5), ×8, 41 cm⁻¹, 4.9 km/s, 6.9 ps, 3.8%; branch 2 at q = (1/13, 0, 1/5), ×8, 25 cm⁻¹, 3.1 km/s, 14 ps, 3.1%; branch 3 at q = (1/13, 0, 0), ×4, 38 cm⁻¹, 5.0 km/s, 8.0 ps, 3.0%; branch 1 at q = (1/13, 0, 0), ×4, 12 cm⁻¹, 2.2 km/s, 37 ps, 2.6%; branch 3 at q = (0, 0, 1/5), ×2, 25 cm⁻¹, 4.6 km/s, 20 ps, 2.3%; branch 2 at q = (1/13, 0, 0), ×4, 23 cm⁻¹, 3.2 km/s, 15 ps, 2.3%; branch 1 at q = (1/13, 0, 2/5), ×8, 29 cm⁻¹, 3.0 km/s, 12 ps, 1.9%. The modes nearest Γ also stand for the longer waves that the mesh misses, so their shares, and those of the lowest frequencies, depend on the mesh. The four-phonon rates are sampled at random, so the lifetime and share of a mode that is scattered mostly that way can be far off.", "It would be 24% higher without four-phonon scattering, the same with one isotope of each element, and 1% lower by relaxation times, which treat every collision as resisting the flow. Tunnelling between modes gives 21% of it, or 0.39 W/(m K), which is left out of the shares of the heat above. Our own correction for the longest sound waves, which phono3py's mesh samples poorly, gives 8% of the conductivity. In grains of 100 nm, whose walls scatter every phonon, it is 1.63 W/(m K), or 89% as much. That includes 0.39 W/(m K) of tunnelling, which was calculated again with the walls' scattering added to the modes' widths. Of the heat in those grains, tunnelling aside, half is carried below 88 cm⁻¹ and nine tenths below 411, and the lowest three branches carry 41%. With tunnelling, the conductivity within such a grain is 2.00 W/(m K) along a, 2.00 along b and 0.88 along c. Tunnelling isn't calculated again for the mean values without four-phonon scattering and with one isotope of each element, but is held at 0.39 W/(m K).", "By the fitted force constants, the lowest optical mode at Γ is 49 cm⁻¹, moving the atoms mostly perpendicular to c, with 74% of its kinetic energy on Ba, 15% on O and 11% on Cu; and the lowest mode of the waves that double the cell, at Z, is 16 cm⁻¹, moving the atoms mostly perpendicular to c, with 49% of its kinetic energy on Ba, 25% on Cu and 18% on O (12% on O2). Under 40 cm⁻¹ the fit can be off by tens of cm⁻¹, and can hide a weak instability. A mode can be low because its atoms are heavy, so these shares needn't show which atom is held most loosely.", "At 600 K its phonons are strongly damped. Heat then also shifts their frequencies, which is left out, and can change the value by a third or more.", "A separate calculation of its harmonic spectrum, by frozen waves, found no imaginary mode at its own wavevectors.", "The remaining notes are on the crystal's structure and ground state.", "Without a U, the gap in r²SCAN of a compound with moments on an open d shell can be several times too narrow."]}, "run_times": {"this_property": ["Drawing of randomly displaced supercells: 1 s on 4 vCPUs (AMD EPYC).", "r²SCAN single point, 44 runs (spin-polarised): from 54 s (72 atoms, 16 k-points) to 6.5 min (120 atoms, 3×3×3 k-mesh) on 16 vCPUs, summing to 1.8 h.", "PBEsol+U single point, 6 runs (24 atoms, spin-polarised): from 10 s (16 k-points, light settings) to 27 s (128 k-points) on 4 vCPUs (AMD EPYC), summing to 1.7 min.", "PBEsol+U search for the lowest filling of the orbitals, 2 runs (24 atoms, 8 k-points, spin-polarised, light settings): 8 s to 2.2 min each on 4 vCPUs (AMD EPYC).", "PBEsol+U relaxation (24 atoms, 64 k-points, spin-polarised, 6 steps): 18 s on 16 vCPUs (Intel Xeon).", "PBEsol+U single point with band energies, 3 runs (24 atoms, 100 k-points, spin-polarised): from 18 s (bands at 10 k-points) to 57 s (bands at 26 k-points) on 16 vCPUs, summing to 95 s.", "PBEsol+U DFPT permittivity and Born charges with their ground state (24 atoms, 64 k-points, 216-point k-mesh for the density and further k-points of its own for the field's response, spin-polarised): 75 s on 32 vCPUs (AMD EPYC).", "phono3py and FourPhonon, phonon Boltzmann transport with three-phonon scattering and randomly sampled four-phonon processes, after a fit of force constants to given forces (12 atoms, 845 three-phonon q-points): 4.8 min on 16 vCPUs (AMD EPYC).", "Together these used 31 vCPU-hours."]}}